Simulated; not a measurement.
{"fragment": "Al(N(CH3)2)3I", "formula": "AlC6H18N3I", "face": "θ-CuAl₂(101)", "about": "Part of a network of reactions for the thermal atomic layer deposition of CuAl2 on itself. The slab was cut from the crystal at rev-vdW-DF2's lattice (a = 6.044, c = 4.870 Å), and is 6.3 Å thick, with its lowest 42% of atoms held and Al and Cu outermost. In rev-vdW-DF2 its surface energy is 20% above that of the lowest face that was tried, (001), at chemical potentials midway between those of the film's equilibria with its two neighbouring solids. In rev-vdW-DF2's tests of this slab with Cl, CO and an adatom, a finer k-mesh than the energies' moved an energy of adsorption by up to 0.03 eV (2.5%), a wider cell (where the site was the same) by 0.01 eV (1.1%), and more held layers by 0.11 eV (10.4%), where the percentages are of those energies' mean size. By rev-vdW-DF2's static energies this ending would take up more Al even at the film's Al-poor limit, so a lone fragment here binds to a face that would probably be partly covered. The film is taken to be this form of the crystal, though it may grow in another, or be amorphous.", "method": "Plane-wave PAW DFT. rev-vdW-DF2 made the structures and vibrations, from starts that learned potentials proposed, and r²SCAN+rVV10, optB88-vdW and RPBE are single points on those structures. optB88-vdW is close kin to rev-vdW-DF2, so their agreement shows little, and RPBE has no dispersion, so it binds large fragments too weakly. A star marks what is adsorbed. Each fragment is alone in its cell on a clean face, where a film that grows is crowded and rough. Energies are electronic, with no zero-point energy unless they say so. The slab is Al64Cu32, with its lowest 40 atoms held, in a cell of 1.88 nm² by 25 Å, with a dipole correction. Its k-mesh is 2×2 shifted for structures and 2×2 shifted for energies, which are extrapolated from a Gaussian smearing of 0.2 eV. Each energy had a search for lower electronic states. rev-vdW-DF2's also tested for a magnet, and the other methods have spin only where it found one. Free molecules and solids were relaxed in rev-vdW-DF2 too, in cells and meshes of their own, and each method has one cutoff for them and the slab. Atoms count as bonded within 1.22 times the sum of their covalent radii plus 0.1 Å, and hollows of different stacking aren't told apart. Wavenumbers are with the slab held still, so by the reduced mass the stretch of a bond to one of its atoms is too low, by up to about half where that atom is much the lighter.", "search": "The learned potential PET-MAD relaxed 112 starts, which were made by docking it at random sites. It then tried 96 changes to the lowest. Another learned potential relaxed 144 more starts. DFT relaxed 4 of the proposed structures.", "known_errors": ["Against 9 binding energies of H, O and small molecules on Ru, Rh and Ir, derived from measurements, the mean absolute error was 0.33 eV (29% of the mean size) in rev-vdW-DF2, 0.49 (43%) in r²SCAN+rVV10, 0.33 (29%) in optB88-vdW and 0.29 (25%) in RPBE. In rev-vdW-DF2, all of them were too strong. RPBE's error is mostly that of NH₃ and two alkanes, which it binds too weakly or not at all. In rev-vdW-DF2, 7 differences between them of over 0.2 eV (0.61 on average) were 25% off, and 100% had the right sign. So rev-vdW-DF2 missed our pass mark (0.2 eV and 25%, with differences under 50% off and 85% right in sign). Trends between faces are barely tested. No measured case had a halogen, a precursor or a large ligand, or was on Mo or a compound.", "In all 26 whole reactions that were checked against tabulated enthalpies (of metal halides, carbonyls and RuO₄), all four methods put the way from the gaseous precursor to the film too far uphill, by a mean 1.6 to 1.9 eV a molecule (47% to 57% of the mean size). Their spread doesn't show this error, and how it's shared among the steps is unknown.", "A random 75 early fragments were searched again, about three times as hard and from another seed. In rev-vdW-DF2 that found a state over 0.1 eV lower (3% of a mean formation energy) in 6 of them, by at most 0.8 eV. The larger ones among them had had about 50 to 65 starts on PET-MAD, where later ones have 112."], "first_starts_that_became_something_else_on_PET-MAD": {"Al(N(CH3)2)3* + I*": 24, "Al(N(CH3)2)2I* + N(CH3)2*": 5}, "formation_energy_eV": {"reaction": "Al(solid) + 6 CH4(g) + 3 NH3(g) + HI(g) → Al(N(CH3)2)3I* + 8 H2(g)", "rev-vdW-DF2": 1.22, "r²SCAN+rVV10": 1.59, "optB88-vdW": 0.71, "RPBE": 5.06, "range": "4.35 eV, 203% of their mean size (0.88 eV without RPBE)", "signs": "agree"}, "in_rev-vdW-DF2": {"bonded": "Al to 2 Al and 1 Cu; N to 1 Al (×3)", "bonds_to_the_slab_Å": {"Al1–Cu(s)": [2.6], "Al1–Al(s)": [2.99, 3.08], "N6–Al(s)": [1.97], "N15–Al(s)": [2.01], "N24–Al(s)": [2.04]}, "own_bonds_Å": {"Al1–N6": 2.11, "C2–N6": 1.49, "N6–C7": 1.49, "Al1–N15": 2.13, "C11–N15": 1.5, "N15–C16": 1.5, "Al1–N24": 1.99, "C20–N24": 1.49, "N24–C25": 1.48, "Al1–I29": 2.69}, "bader_charge_e": -1.12, "bader_charges_e": {"Al1": 2.21, "C2": 0.28, "N6": -1.48, "C7": 0.26, "C11": 0.26, "N15": -1.44, "C16": 0.24, "C20": 0.27, "N24": -1.49, "C25": 0.27, "I29": -0.69}, "work_function_eV": {"clean": 4.58, "with_it": 4.38}, "d_band_centre_of_the_bonded_atoms_when_clean_eV": -3.3, "largest_move_of_a_slab_atom_Å": 0.71, "poses_and_their_eV_above_it_on_the_structures_mesh": [["Al to 2 Al and 1 Cu; N to 1 Al (×3)", 0.0], ["Al to 3 Al; N to 1 Al (×3)", 0.01], ["Al to 2 Al and 1 Cu; N to 1 Al (×3)", 0.02], ["N to 1 Al (×2); N to 1 Cu", 0.27]], "structure_Å": "Al1 0.00 0.00 2.06; C2 1.19 -2.85 2.67; H3 2.11 -3.46 2.60; H4 0.98 -2.64 3.74; H5 0.37 -3.44 2.24; N6 1.39 -1.58 1.92; C7 2.71 -1.03 2.38; H8 2.92 -0.07 1.89; H9 3.52 -1.73 2.12; H10 2.69 -0.87 3.47; C11 -0.74 2.91 2.81; H12 -0.47 3.98 2.75; H13 -0.68 2.58 3.85; H14 -1.77 2.81 2.45; N15 0.19 2.12 1.94; C16 1.58 2.48 2.37; H17 2.32 2.00 1.72; H18 1.73 3.58 2.30; H19 1.75 2.17 3.42; C20 -2.01 -2.08 2.51; H21 -1.47 -2.83 1.91; H22 -3.08 -2.36 2.50; H23 -1.64 -2.10 3.55; N24 -1.85 -0.73 1.92; C25 -2.84 0.16 2.59; H26 -2.60 0.25 3.67; H27 -2.83 1.16 2.14; H28 -3.85 -0.26 2.48; I29 0.17 0.01 4.75; Al(s) -2.02 -0.85 -0.11; Cu(s) 0.16 0.34 -0.51; Al(s) 1.25 -1.74 -0.03; Al(s) 0.01 2.83 0.07"}, "run_times": ["a search for a fragment's poses with the learned potential PET-MAD (125 atoms): 1,417 s on 16 vCPUs (Intel Xeon).", "relaxations with a learned potential, and not DFT (125 atoms): 36 s on one shared H100.", "rev-vdW-DF2 relaxation of a slab, 5 runs (96 to 125 atoms): 142 to 873 s each on 16 vCPUs (AMD EPYC, Intel Xeon).", "rev-vdW-DF2 single point on a slab, with a search for lower electronic states, 4 runs (96 to 125 atoms): 40 to 200 s each on 16 vCPUs (Intel Xeon).", "r²SCAN+rVV10 single point on a slab, with a search for lower electronic states, 2 runs (96 to 125 atoms): 136 to 244 s each on 16 vCPUs (Intel Xeon).", "optB88-vdW single point on a slab, with a search for lower electronic states, 2 runs (96 to 125 atoms): 31 to 43 s each on 16 vCPUs (AMD EPYC).", "RPBE single point on a slab, with a search for lower electronic states, 2 runs (96 to 125 atoms): 27 to 52 s each on 16 vCPUs (AMD EPYC, Intel Xeon).", "rev-vdW-DF2 force constants of an adsorbate by finite differences in the DFT code, 5 runs (125 atoms): 721 to 1,508 s each on 16 vCPUs (AMD EPYC, Intel Xeon)."]}